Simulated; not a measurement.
{"formula": "Cu2HfIn", "space_group": "Fm-3m", "property": "plasma frequency and Fermi velocity", "method": {"name": "r²SCAN", "program": "The DFT code and BoltzTraP2 26.3.1", "known_error": "In our tests on 28 metals, its plasma frequencies missed the measured ones by 13% in the median and were mostly too high, most of all in the magnets Fe and FeSn, at 1.7 and 2.6 times the measured."}, "notes": ["BoltzTraP2 interpolated the bands from 120 irreducible k-points. The sums over the Fermi surface are at 300 K, without spin–orbit coupling. The plasma frequency is Drude's, unscreened. All electrons are taken to have one mean free path λ, which isn't calculated. Correlations that make electrons heavier are left out."], "structure": {"cell": {"a": 6.349}, "sites": [["Cu", "8c", 0.25, 0.25, 0.25], ["Hf", "4a", 0, 0, 0], ["In", "4b", 0.5, 0.5, 0.5]], "relaxed_in": "r²SCAN", "starting_structure": "a calculated one from the Materials Project"}, "values": {"plasma_frequency_eV": 5.65, "rms_fermi_velocity_1e5_m_per_s": 8.12, "resistivity_times_mean_free_path_1e-16_ohm_m2": 12.5}, "ground_state": {"method": "r²SCAN", "program": "dft", "energy_above_hull_meV_per_atom": 0, "magnetic_order": "none"}, "run_times": {"this_property": ["r²SCAN single point with band energies, 3 runs (4 atoms, 9×9×9 k-mesh): from 3 s (bands at 56 k-points) to 10 s (bands at 320 k-points) on 4 vCPUs (AMD EPYC), summing to 16 s.", "BoltzTraP2, band interpolation and Boltzmann transport, 2 runs (4 atoms, 1 band): 5 s (56 irreducible k-points) and 5 s (120 irreducible k-points) on 4 vCPUs (AMD EPYC).", "Together these used 1.7 vCPU-minutes."]}}